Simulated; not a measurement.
{"formula": "YCuOSe", "space_group": "P4/nmm", "property": "electric field gradients and quadrupole couplings", "method": {"name": "r²SCAN", "program": "dft", "known_error": "In our tests on 74 crystals, 83 quadrupole couplings of various elements lay typically 10% from the measured ones, and within 25% four times in five, though small ones can be far off."}, "notes": ["The gradients are for atoms at rest. Vzz is the tensor's principal value of largest size. A coupling is the size of eQVzz/h, for the isotope's tabulated quadrupole moment Q (Stone, IAEA, INDC(NDS)-0833, 2021).", "The remaining notes are on the crystal's structure and ground state.", "r²SCAN puts Cu's and Ag's filled d levels too high, so such a compound's gap is typically 0.6 to 1.1 eV too narrow, and can close."], "values": {"sites": {"Y": {"Vzz_1e21_V_per_m2": 7.48, "asymmetry": 0.0}, "Cu": {"Vzz_1e21_V_per_m2": -0.59, "asymmetry": 0.0, "Vzz_axis": "along c", "isotope": "63Cu", "quadrupole_coupling_size_MHz": 3.12, "highest_NQR_line_MHz": 1.56}, "O": {"Vzz_1e21_V_per_m2": 0.94, "asymmetry": 0.0, "isotope": "17O", "quadrupole_coupling_size_MHz": 0.583, "highest_NQR_line_MHz": 0.175}, "Se": {"Vzz_1e21_V_per_m2": 2.4, "asymmetry": 0.0}}}, "structure": {"origin_choice": 2, "cell": {"a": 3.871, "c": 8.739}, "sites": [["Y", "2c", 0.25, 0.25, 0.3723], ["Cu", "2a", 0.75, 0.25, 0], ["O", "2b", 0.75, 0.25, 0.5], ["Se", "2c", 0.25, 0.25, 0.8185]], "relaxed_in": "r²SCAN", "starting_structure": "a calculated one from the Materials Cloud three-dimensional crystals database, as copied in the data set Massive Atomic Diversity"}, "ground_state": {"method": "r²SCAN", "program": "dft", "energy_above_hull_meV_per_atom": 13, "magnetic_order": "none"}, "notes_on_the_results": {"notes": ["By Löwdin's projections, Cu's d orbitals hold 9.85 electrons, and dxy + dx²−y² − (dxz + dyz)/2 − dz² is 0.00, with z along the axis of Vzz. These counts move charge from anions to cations, so they compare only between sites with like neighbours, and to about 0.03 electron. A positive imbalance makes Vzz more positive, but uneven p orbitals, which aren't counted, often outweigh it."]}, "run_times": {"this_property": ["r²SCAN single point with electric field gradients (8 atoms, 294 k-points): 5 s on 4 vCPUs (AMD EPYC).", "r²SCAN single point (8 atoms, 294 k-points): 5 s on 4 vCPUs (AMD EPYC).", "Together these used 40 vCPU-seconds."]}}